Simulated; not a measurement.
{"formula": "ZnBeSe2", "space_group": "P3m1", "property": "electric field gradients and quadrupole couplings", "method": {"name": "r²SCAN", "program": "dft", "known_error": "In our tests on 74 crystals, 83 quadrupole couplings of various elements lay typically 10% from the measured ones, and within 25% four times in five, though small ones can be far off."}, "notes": ["The gradients are for atoms at rest. Vzz is the tensor's principal value of largest size. A coupling is the size of eQVzz/h, for the isotope's tabulated quadrupole moment Q (Stone, IAEA, INDC(NDS)-0833, 2021). A site's number counts its element's sites in the structure's order.", "The remaining notes are on the crystal's structure and ground state.", "The gap in r²SCAN is typically 20 to 30% too narrow, by our tests."], "structure": {"cell": {"a": 3.819, "c": 6.321}, "sites": [["Zn", "1a", 0, 0, 0], ["Be", "1b", "1/3", "2/3", 0.496], ["Se", "1a", 0, 0, 0.3854], ["Se", "1b", "1/3", "2/3", 0.8489]], "relaxed_in": "r²SCAN", "starting_structure": "a calculated one from the Alexandria database"}, "values": {"sites": {"Zn": {"Vzz_1e21_V_per_m2": -0.3, "asymmetry": 0.0, "Vzz_axis": "along c (towards a neighbouring Se)", "isotope": "67Zn", "quadrupole_coupling_size_MHz": 0.879, "highest_NQR_line_MHz": 0.264}, "Be": {"Vzz_1e21_V_per_m2": -0.055, "asymmetry": 0.0, "isotope": "9Be", "quadrupole_coupling_size_MHz": 0.07, "highest_NQR_line_MHz": 0.035}, "Se1": {"Vzz_1e21_V_per_m2": 0.52, "asymmetry": 0.0}, "Se2": {"Vzz_1e21_V_per_m2": 3.76, "asymmetry": 0.0}}}, "ground_state": {"method": "r²SCAN", "program": "dft", "energy_above_hull_meV_per_atom": 48, "magnetic_order": "none"}, "run_times": {"this_property": ["r²SCAN single point with electric field gradients (4 atoms, 576 k-points): 7 s on 4 vCPUs (AMD EPYC)."]}}